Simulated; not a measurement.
{"formula": "Sr2MnInS5", "space_group": "Cmc2_1", "property": "magnetic moments under pressure", "method": {"name": "r²SCAN, from cells of slightly less and more volume with the shape and atoms relaxed, at 0 K", "program": "dft", "known_error": "In our tests of r²SCAN on three strongly magnetic metals, the net moment's fall with pressure was within 12% of the measured one in two of them, but three times too small in YFe₂, and in 29 crystals whose d ln m/d ln V was 1 or more, another meta-GGA found no magnetic order in half, and typically differed by a factor of two in the rest."}, "notes": ["The remaining notes are on the crystal's structure and ground state.", "r²SCAN can give a metal moments that are too large, or that the real one lacks, and can choose the wrong order."], "caution": "Some of these results are doubtful; see the notes after them.", "values": {"log_moment_slope_with_log_volume": null, "hydrostatic_bulk_modulus_GPa": null}, "structure": {"cell": {"a": 3.874, "b": 17.686, "c": 12.498}, "sites": [["Sr", "4a", 0, 0.1023, 0], ["Sr", "4a", 0, 0.1298, 0.3513], ["Mn", "4a", 0, 0.2302, 0.624], ["In", "4a", 0, 0.4373, 0.206], ["S", "4a", 0, 0.0583, 0.5876], ["S", "4a", 0, 0.2719, 0.9975], ["S", "4a", 0, 0.2954, 0.2445], ["S", "4a", 0, 0.3658, 0.6676], ["S", "4a", 0, 0.4949, 0.3796]], "relaxed_in": "r²SCAN", "starting_structure": "a calculated one from the Alexandria database"}, "ground_state": {"method": "r²SCAN", "program": "dft", "energy_above_hull_meV_per_atom": 77, "magnetic_order": "antiferromagnetic", "kind_of_order_is_decided_in_this_method": false}, "notes_on_the_results": {"notes": ["Under pressure the cell has a strain that costs next to nothing, so no slope is given.", "Its elastic constants didn't settle whether the structure is mechanically stable, and these results are for it with its symmetry kept.", "The remaining notes are on the crystal's structure and ground state.", "The magnetic order is undecided, since the lowest states are too close to rank with confidence.", "In its magnetic order, a distortion shifts atoms by up to 0.04 Å, which is averaged out in the structure that is given.", "The ground state's bands, in r²SCAN, touch or overlap only slightly, and that functional can close a real gap."]}, "run_times": {"this_property": ["r²SCAN relaxation in a fixed cell, 5 runs (36 atoms, 120 k-points, spin-polarised): from 3.9 min (6 steps) to 11 min (17 steps) on 16 vCPUs, summing to 33 min."]}}